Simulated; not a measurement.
{"formula": "Fe4Te3Se", "space_group": "Imm2", "property": "electric field gradients and quadrupole couplings", "method": {"name": "r²SCAN+rVV10", "program": "dft", "known_error": "In our tests on 74 crystals, none a known magnet or with a U, 83 quadrupole couplings lay typically 10% from the measured ones, but small ones can be far off, and in four salts with nearly degenerate d orbitals Fe's Mössbauer splittings were mostly 1.6 to 3 times too large."}, "notes": ["The gradients are for atoms at rest. Vzz is the tensor's principal value of largest size. A site's number counts its element's sites in the structure's order.", "Spin–orbit coupling is left out, which can move the gradients at and beside Te. In our tests it moved some heavy elements' by next to nothing, and Bi's in Bi₂Se₃ by over half.", "At Te1, Te2, Te3 and Se, a coarser mesh of k-points may change the gradient by up to a quarter, or by 0.04 × 10²¹ V/m² where it is small.", "The gradients are those of the magnetic state, whose order, uneven filling of the orbitals or slight distortion can give a site a gradient or an asymmetry that the structure's symmetry forbids. Where it makes a site's atoms differ, the largest is given.", "The remaining notes are on the crystal's structure and ground state.", "In square sheets of Fe in tetrahedra, r²SCAN gives moments that are too large, and often a gap. Real crystals with such sheets are mostly metals, with smaller moments or, as in FeSe and LiFeAs, no magnetic order.", "r²SCAN+rVV10 can give a metal moments that are too large, or that the real one lacks, and can choose the wrong order."], "caution": "Some of these results are doubtful; see the notes after them.", "values": {"sites": {"Fe": {"Vzz_1e21_V_per_m2": 4.3, "asymmetry": 0.88, "Vzz_axis": "at 60° to its shortest bond (to Se)"}, "Te1": {"Vzz_1e21_V_per_m2": 9.14, "asymmetry": 0.29}, "Te2": {"Vzz_1e21_V_per_m2": -5.27, "asymmetry": 0.13}, "Te3": {"Vzz_1e21_V_per_m2": 6.43, "asymmetry": 0.74}, "Se": {"Vzz_1e21_V_per_m2": 5.0, "asymmetry": 0.48}}}, "structure": {"cell": {"a": 5.498, "b": 5.521, "c": 12.603}, "sites": [["Fe", "8e", 0.2334, 0.2309, 0], ["Te", "2a", 0, 0, 0.1545], ["Te", "2a", 0, 0, 0.6295], ["Te", "2b", 0, 0.5, 0.8635], ["Se", "2b", 0, 0.5, 0.3841]], "relaxed_in": "r²SCAN+rVV10", "starting_structure": "a calculated one from the Materials Project"}, "ground_state": {"method": "r²SCAN+rVV10", "program": "dft", "energy_above_hull_meV_per_atom": 0, "magnetic_order": "antiferromagnetic"}, "notes_on_the_results": {"notes": ["By Löwdin's projections, Fe's d orbitals hold 6.62 electrons, and dxy + dx²−y² − (dxz + dyz)/2 − dz² is +0.15, with z along the axis of Vzz. These counts move charge from anions to cations, so they compare only between sites with like neighbours, and to about 0.03 electron. A positive imbalance makes Vzz more positive, but uneven p orbitals, which aren't counted, often outweigh it.", "Where the asymmetry is near 1, Vzz's sign and axis say little.", "The remaining notes are on the crystal's structure and ground state.", "The crystal's relaxation began in space group I4mm with 8 atoms in the primitive cell, and didn't keep that symmetry."]}, "run_times": {"this_property": ["r²SCAN+rVV10 single point with electric field gradients, 2 runs (16 atoms, spin-polarised): 1.9 min (240 k-points) and 4.5 min (480 k-points) on 16 vCPUs (Intel Xeon).", "r²SCAN+rVV10 single point (16 atoms, 256 k-points, spin-polarised): 3.1 min on 16 vCPUs (Intel Xeon).", "Together these used 2.5 vCPU-hours."]}}